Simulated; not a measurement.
{"formula": "NaCaVO4", "space_group": "Cmcm", "property": "refractive index and optical absorption", "method": {"name": "r²SCAN by independent particles, moved to HSE06's gap, without excitons, local fields, phonons or spin–orbit coupling", "program": "dft", "known_error": "In our tests on 54 crystals with direct gaps over 1.2 eV, it missed the refractive index measured below the gap by 3% on average, while Abbe numbers were about a quarter too high, and absorption near the edge was often only half the measured."}, "notes": ["The onsets share the error of HSE06's gap. In our tests on 35 oxides of early transition metals to which it gave over 4 eV, HSE06's gap was always wider than the measured one, mostly an edge of absorption, by 1.0 eV on average.", "The remaining notes are on the crystal's structure and ground state.", "In a chromate or an alkali metal's vanadate, the gap in r²SCAN can be too wide, as four were by 15 to 23% in our tests."], "caution": "The crystal's structure or ground state is in some doubt; see the notes after the results.", "structure": {"cell": {"a": 5.876, "b": 9.262, "c": 7.119}, "sites": [["Na", "4c", 0, 0.3204, 0.25], ["Ca", "4a", 0, 0, 0], ["V", "4c", 0, 0.6472, 0.25], ["O", "8f", 0, 0.2469, 0.5576], ["O", "8g", 0.2396, 0.5367, 0.25]], "relaxed_in": "r²SCAN", "starting_structure": "a calculated one from the Materials Project"}, "values": {"refractive_index_at_long_wavelengths": 1.84, "electronic_permittivity": 3.4, "refractive_index_at_589_nm": 1.88, "refractive_index_at_589_nm_by_polarisation": {"along a": 1.85, "along b": 1.9, "along c": 1.89}, "birefringence_at_long_wavelengths": 0.042, "birefringence_at_589_nm": 0.044, "abbe_number": 30, "onset_of_direct_absorption_at_1_per_μm_eV": 5.34, "onset_above_band_gap_eV": 0.02, "onset_of_direct_absorption_at_10_per_μm_eV": 5.66, "direct_absorption_at_589_nm_per_μm": 0, "efficiency_of_an_ideal_solar_cell_0.5_μm_thick_by_direct_absorption_percent": 0.0}, "ground_state": {"method": "r²SCAN", "program": "dft", "energy_above_hull_meV_per_atom": 13, "magnetic_order": "none"}, "notes_on_the_results": {"notes": ["Every transition is moved up by 1.24 eV, which makes the least direct gap 5.34 eV, as in HSE06. That is also its band gap, to within 0.02 eV.", "The transition across r²SCAN's least direct gap, at Γ, is weak: its Kane energy 2|p|²/m is 0.62 eV, as a mean over polarisations (1.9 along a, 0.00 along b and 0.00 along c). The first transition at that point whose mean Kane energy is 1 eV or more lies 0.33 eV higher.", "Some polarisation reaches 1 per μm at 5.34 eV, and at 5.63 eV all of them do, a spread of 0.29 eV. By axis, it is first reached at 5.34 eV along a, 5.63 eV along b and 5.57 eV along c.", "Up to 12 eV, the mean ε₂, smoothed, has peaks of 5.7 at 6.1 eV, 4.2 at 7.4 eV and 5.6 at 9.0 eV.", "The remaining notes are on the crystal's structure and ground state.", "The crystal lies 13 meV per atom above another structure of this formula, one built by analogy with a form of NaCaAsO₄, in space group Pnma."]}, "run_times": {"this_property": ["HSE06 single point with band energies (14 atoms, 36 k-points, bands at 6 k-points): 26 s on 16 vCPUs (AMD EPYC).", "r²SCAN single point with independent-particle optics, 2 runs (14 atoms, 96 k-points): 15 s (1 k-point for the optics, 45 empty bands) and 1.8 min (63 empty bands) on 4 vCPUs (AMD EPYC).", "Together these used 15 vCPU-minutes."]}}